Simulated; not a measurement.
{"formula": "Y2Ru", "space_group": "I4/mmm", "property": "orbital make-up of the electronic states", "method": {"name": "r²SCAN+rVV10, with Löwdin's projections of the states", "program": "our DFT code", "known_error": "In our tests on 61 crystals, our DFT code and VASP agreed within 0.05 eV on a centre and 1 point on a share nine times in ten, but another choice of orbitals often changes a share by 10 to 60% of itself, and typically moves a centre by 0.1 eV, or by 0.3 for an early metal's d and 0.7 for a metal's p."}, "notes": ["Our DFT code projects the states on free atoms' orbitals, made orthogonal by Löwdin's method, and our own script averages over energy, so counts and shares are approximate.", "A shell's centre is the mean energy of the middle 80% of its filled states, over all its element's atoms, and its marks are the means around their 10% and 90% points. Its count includes its share of the bonds, so a formally empty shell has one too.", "Energies are from the Fermi level, and states are counted down to −12 eV, or −17 for Y 4d. A shell may have gaps between its marks, so its centre is a mean and needn't be a level. Weight in a distant band can pull a mark far out, and the centre too.", "Densities of states are of both spins, and are converged to about 5%, except beside narrow peaks and in dips. Those at the Fermi level are averaged over about 0.1 eV, so beside a steep edge they take in its tail.", "The rest of the states lies in shells that aren't named, such as most elements' outer s, or in no orbital, as between the atoms. Most metals' empty p shells aren't projected on, so their neighbours' counts and shares take in part of that weight.", "The d shell of Y is wide enough to take in part of the neighbours' states, so its weight in the filled states and at the Fermi level can be too high."], "structure": {"cell": {"a": 3.394, "c": 12.976}, "sites": [["Y", "4e", 0, 0, 0.3737], ["Ru", "2a", 0, 0, 0]], "relaxed_in": "r²SCAN+rVV10", "starting_structure": "a calculated one from the Alexandria database"}, "values": {"filled_shells": {"Y 4d": {"electrons_per_atom": 2.0, "centre_eV": -1.77, "lower_mark_eV": -3.1, "upper_mark_eV": -0.4}, "Ru 4d": {"electrons_per_atom": 7.4, "centre_eV": -2.02, "lower_mark_eV": -2.9, "upper_mark_eV": -1.1}}, "states_at_the_fermi_level_per_eV_per_atom": 0.39, "mean_states_per_eV_per_atom_in_ranges_from_the_fermi_level": {"−1.5 to 0 eV": 0.87, "−0.3 to 0 eV": 0.51, "0 to 0.3 eV": 0.33, "0 to 1.5 eV": 0.99}, "shares_at_the_fermi_level_percent": {"Y 4d": 60, "Ru 4d": 20, "the rest": 21}, "states_at_the_fermi_level_per_eV_per_atom_of_its_element": {"Y 4d": 0.35, "Ru 4d": 0.23}}, "ground_state": {"method": "r²SCAN+rVV10", "program": "our DFT code", "energy_above_hull_meV_per_atom": 1, "magnetic_order": "none"}, "notes_on_the_results": {"notes": ["Within 1.5 eV of the Fermi level the density of states, per eV and atom and averaged over about 0.1 eV, is highest (1.91) at +1.10 eV. It stays above half of that from +0.63 to +1.38 eV. Within 1.5 eV of the Fermi level it is lowest (0.30) at +0.15 eV."]}, "run_times": {"this_property": ["Our DFT code, r²SCAN+rVV10 single point with density of states (3 atoms, 11×11×11 k-mesh, 20×20×20 k-mesh for the density of states): 18 s on 16 vCPUs (Intel Xeon)."]}}